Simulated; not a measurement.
{"title": "Solution and diffusion of O in amorphous W₅₀Si₂₀N₃₀", "host": "amorphous W₅₀Si₂₀N₃₀", "guest": "O", "method": "Plane-wave PAW DFT in VASP 6.6.1, as means over periodic cells of 100 to 120 atoms that learned potentials quenched. The learned potential PET-MAD-S 1.6 mapped the guest's sites and hops. r²SCAN chose among them, and relaxed the lowest site and the highest saddle. PBEsol and RPBE are single points on those structures, scaled to their own volumes of the host, and may themselves prefer others. The searches, relaxations and vibrations used 400 eV, the k-point (¼, ¼, ¼), Gaussian smearing of 0.15 eV and, for most elements, cheaper PAW files. The final single points used 500 eV, a shifted 2×2×2 mesh and smearing of 0.1 eV, extrapolated to none, with the files N_GW_new, O_GW_new, Si, W_sv. Atoms were moved without spin. r²SCAN's final run was repeated from starting moments for the glass alone, and for another structure if that or a rough test of its own gained over 0.01 eV. The lower counts, and the other methods have no spin. r²SCAN favours moments, so a few μB in a cell needn't mean that the real glass is magnetic. The potential's own forces on the glass alone were subtracted from it, and we added weak springs against the glass's rearrangements, which it puts too low. Sites and tops were ranked by DFT's single points, less the potential's estimate of their further relaxation, and it also chose the steps of DFT's relaxations. The highest saddle was converged on DFT's forces, has a negative curvature along its mode, and was relaxed to both sides. The energies of the other sites and tops are r²SCAN's single points at structures that the potential relaxed, and so are too high, and can lie over the converged saddle. The chain's neighbours and jumps are all the potential's, and its sample of places is spread evenly over the potential's ranking.", "lab_check": "This sort of case hasn't been checked against measurements. For H in metallic glasses, the same calculation mostly gave barriers that were too high, by 30 to 80%, and too low a D.", "known_errors": "Six cells with H, O or F were repeated in r²SCAN in four ways: on a 3×3×3 mesh, at 600 eV with more exact PAW files, relaxed on the final settings, and in a second program (our DFT code). The activation energy of diffusion moved by at most 0.08 eV or 6%, and the solution energy by at most 0.03 eV or 14% for H, and 0.11 eV or 3% for O and F. The search can err by more. A harder map, from another seed, changed neither energy in three cells with H. In six with O or F it left the solution energy alone, and changed the activation energy by −7 to +3%, or once by −13% through a fall of the glass's own. In three with Cl it moved the solution energy by −0.9 to +0.2 eV (up to 70%), and the activation energy by −8 to +39%. Relaxing four more sites in DFT gave a lower total energy in 2 of 12 cells with O or F, by 8 and 24% of the activation energy, perhaps through falls of the glass's own. No other guest had these tests. They came before a further search, with the guest in each host atom's place, which a cell names if it had it. Between the cells of one glass, the activation energy of diffusion has a standard deviation of about 15%. The solution energy's is 0.06 eV for H in alloys and 0.2 eV in nitrides and carbides (of a typical 0.4 eV), 0.2 to 0.3 eV for N, O and F (about 10%), 0.3 to 0.4 eV for B, C and Cl (35 to 50%), and 0.2, 0.45 and 0.7 eV for He, S and Ar (about 20%). Br's is 0.7 eV, as large as its typical value. A smaller difference between two hosts may be chance.", "the_host": {"cells": "3 periodic cells with no surface, chosen from four or five for a low energy and no strong Bragg peak, though so small a cell can be partly ordered or demixed. Learned potentials quenched them from the melt (NEP89, under 1 GPa, at about 8 and 30 K/ps; PET-MAD-S 1.6 at about 200 K/ps), with springs to keep hot anions from pairing. The learned PET-MAD-S 1.6 annealed each briefly and kept whichever of 340 or more local disturbances, swaps of unlike atoms among them, lowered it, and r²SCAN relaxed it to about zero stress, in our DFT code, which also gave its density and modulus. Such a glass can still settle further, and a deposited film can be more porous, less pure or crystalline.", "atoms_in_a_cell": {"N": 33, "Si": 22, "W": 55}, "density_g_cm3": 13.04, "rough_bulk_modulus_GPa": 250.0, "N_within_2.2_Å_of_a_Si_by_cell": [0.9, 0.4, 0.6], "caveat": "So fast a quench may leave Si with fewer N than a real film has."}, "definitions": "The guest is one added, neutral atom in a cell of fixed size. No atom is taken out, so a slow reaction with the film could end lower. Its solution energy is that of the lowest site found, over the glass and one atom's share of triplet O₂ gas, in the same method. The activation energy of permeation is that of the highest saddle on the lowest chain of hops found that repeats without end, in whichever direction is easiest, from the same zero, and can be negative. That of diffusion is the difference of the two. Both are for a dilute guest that has found the lowest site, with no pores, surfaces or other guests, and none of the three includes vibrations. A chain restores the glass once in each period, so any easier way that leaves it changed, as by trading places with its atoms, is missed. Sites at which the potential shows that the glass has had a fall of its own aren't used. Where DFT still finds that the glass's moves at the site or the saddle lower it without the guest, that energy counts from the lower glass. The guest's own damage can hide such a fall, and none is taken out of the total energies of the chain and the other places. Vibrations are the guest's own, harmonic, with the host held, and at the saddle the two highest count. All three can be real there, since the unstable mode also moves the host. A zero-point term is to be added to its energy. D can be off by several orders of magnitude, and by most when cold. It's the chain's mean squared jump times the quantum harmonic rate from the lowest site over the highest saddle, with no tunnelling, no other sites filled and no other saddles. Its mean over the cells is geometric. A partial volume comes from the rise in pressure and the host's rough bulk modulus, and so does the estimated change at a relaxed volume, which isn't included in any value. Neighbours are at most 15% farther than the nearest atom, or 28% once each distance is divided by the sum of the two covalent radii. atoms_near gives the x, y and z from the guest, in Å, of the atoms within 3.4 Å. Charges are Bader's.", "means_over_the_cells": {"solution_energy_eV": {"r²SCAN": -3.27, "PBEsol": -3.2, "RPBE": -2.62}, "activation_energy_of_permeation_eV": {"r²SCAN": -0.67, "PBEsol": -0.63, "RPBE": -0.2}, "activation_energy_of_diffusion_eV": {"r²SCAN": 2.59, "PBEsol": 2.56, "RPBE": 2.42}, "zero-point_terms_eV": {"r²SCAN": {"solution_energy": 0.05, "activation_energy_of_permeation": 0.03, "activation_energy_of_diffusion": -0.02}}, "log10_of_D_in_m²_per_s": {"25 °C": {"r²SCAN": -50.3, "PBEsol": -49.8, "RPBE": -47.4, "spread": 2.9}, "100 °C": {"r²SCAN": -41.5, "PBEsol": -41.1, "RPBE": -39.2, "spread": 2.4}, "400 °C": {"r²SCAN": -25.9, "PBEsol": -25.7, "RPBE": -24.6, "spread": 1.3}}, "log10_of_the_ideal_gas's_pressure_in_bar_that_half_fills_the_lowest_site": {"25 °C": {"r²SCAN": -99.9, "PBEsol": -97.5, "RPBE": -78.0, "spread": 21.9}, "100 °C": {"r²SCAN": -77.9, "PBEsol": -75.9, "RPBE": -60.4, "spread": 17.5}, "400 °C": {"r²SCAN": -38.8, "PBEsol": -37.8, "RPBE": -29.2, "spread": 9.7}}}, "methods_agree_on_the_sign_of": {"solution_energy": true, "activation_energy_of_permeation": true}, "methods'_spread_as_a_%_of_the_activation_energy_of_diffusion": 7, "by_cell": {"cell 1": {"search": "On the potential, 220 starts, 100 shakes of the lower sites and 415 rough paths gave sites at 142 places over 1 Å apart, and 52 saddles. No saddles were found to join 8 of the paths that were refined, which count by their highest points. Of its 189 minima, 5 weren't used, as the glass there had made a move that, on the potential, also lowers it without the guest. In its further search for the lowest site, 1052 starts had the guest in a host atom's place, and that atom in a hole beside it.", "solution_energy_eV": {"r²SCAN": -3.32, "PBEsol": -2.93, "RPBE": -2.67}, "activation_energy_of_permeation_eV": {"r²SCAN": -0.54, "PBEsol": -0.63, "RPBE": -0.12}, "activation_energy_of_diffusion_eV": {"r²SCAN": 2.78, "PBEsol": 2.3, "RPBE": 2.55}, "r²SCAN": {"lowest_site": {"neighbours_Å": "Si 1.65, W 2.00, W 2.15", "charge_e": -1.43, "cell's_moment_μB": {"with_the_guest": 0.0, "glass_alone": 0.0}, "wavenumbers_per_cm": "315, 458, 755", "partial_volume_Å³": 11.8, "estimated_change_at_a_relaxed_volume_eV": -0.14, "host's_largest_move_Å": "W 0.56", "without_the_guest": "the glass relaxes back", "atoms_near": "Si -1.09 -0.64 1.06; W 0.39 1.84 -0.69; W 0.72 -0.81 -1.86; N -1.39 -1.09 -2.00; N 0.88 -2.50 -0.57; N -2.57 0.25 0.97; Si 2.72 0.39 -0.78; N 1.46 -1.18 2.26; N 0.49 2.67 1.16; W -1.15 -2.85 -0.87; W 0.76 -2.83 1.40"}, "highest_saddle": {"neighbours_Å": "Si 1.67, W 2.08, W 2.09, W 2.58", "charge_e": -1.55, "cell's_moment_μB": {"with_the_guest": 0.0, "glass_alone": 0.0}, "wavenumbers_per_cm": "143i, 483, 723", "partial_volume_Å³": 9.2, "estimated_change_at_a_relaxed_volume_eV": -0.1, "host's_largest_move_Å": "N 0.26", "without_the_guest": "the glass relaxes back", "atoms_near": "Si 0.85 1.20 -0.78; W -1.38 1.37 0.75; W -0.75 -1.49 1.25; Si -1.72 -0.41 -1.11; N 1.10 -1.96 0.58; W 2.40 -0.48 0.80; W -1.66 2.09 -1.92; Si 1.27 -0.54 3.06; W 1.22 2.06 2.35"}, "total_energies_over_the_lowest_site's_on_the_searches'_settings_eV": {"an_even_sample_of_the_places": [["4 W", 1.38], ["1 Si, 3 W", 1.75], ["4 W", 2.01], ["1 Si, 3 W", 2.2], ["1 Si, 3 W", 2.18], ["1 Si, 3 W", 2.8], ["5 W", 2.67], ["2 Si, 2 W", 3.47], ["1 Si, 3 W", 3.16], ["1 N, 3 W", 5.1]], "one_period_of_the_chain": [{"from": "1 Si, 3 W", "site_eV": 2.25, "jump_Å": 0.9, "through": "2 Si, 3 W", "converged_saddle_eV": 2.9}, {"from": "2 Si, 2 W", "site_eV": 2.76, "jump_Å": 1.6, "through": "1 Si, 2 W", "top_eV": 3.07}, {"from": "1 Si, 3 W", "site_eV": 2.52, "jump_Å": 1.0, "through": "1 Si, 3 W", "top_eV": 2.61}, {"from": "1 Si, 4 W", "site_eV": 1.71, "jump_Å": 2.2, "through": "3 W", "rough_path's_top_eV": 2.81}, {"from": "1 Si, 3 W", "site_eV": 1.79, "jump_Å": 1.0, "through": "1 Si, 2 W", "top_eV": 2.61}, {"from": "1 Si, 2 W", "site_eV": 2.59, "jump_Å": 1.6, "through": "2 Si, 2 W", "top_eV": 2.92}, {"from": "1 Si, 2 W", "site_eV": 0.42, "jump_Å": 1.5, "through": "1 Si, 1 W", "top_eV": 1.64}, {"from": "1 Si, 2 W", "site_eV": 1.45, "jump_Å": 2.1, "through": "1 N, 3 W", "converged_saddle_eV": 2.79}, {"from": "1 Si, 2 W", "site_eV": 1.2, "jump_Å": 1.4, "through": "1 Si, 1 W", "top_eV": 1.99}, {"from": "1 Si, 2 W", "site_eV": 1.58, "jump_Å": 1.0, "through": "2 Si, 2 W", "top_eV": 2.25}, {"from": "1 Si, 2 W", "site_eV": 2.17, "jump_Å": 1.8, "saddle": "none on the potential"}, {"from": "2 Si, 2 W", "site_eV": 2.44, "jump_Å": 0.8, "through": "2 Si, 3 W", "top_eV": 2.49}, {"from": "2 Si, 2 W", "site_eV": 1.69, "jump_Å": 1.5, "through": "1 Si, 1 W", "top_eV": 3.07}, {"from": "1 Si, 2 W", "site_eV": 1.94, "jump_Å": 1.2, "through": "1 Si, 3 W", "rough_path's_top_eV": 2.36}, {"from": "1 Si, 3 W", "site_eV": 2.37, "jump_Å": 0.8, "through": "1 Si, 3 W", "top_eV": 2.45}, {"from": "1 Si, 3 W", "site_eV": 1.82, "jump_Å": 2.4, "through": "1 Si, 2 W", "top_eV": 3.07}, {"from": "1 Si, 3 W", "site_eV": 1.75, "jump_Å": 1.9, "through": "2 Si, 2 W", "top_eV": 2.11}, {"from": "2 Si, 1 W", "site_eV": 1.8, "jump_Å": 0.9, "through": "2 Si, 2 W", "top_eV": 1.84}, {"from": "2 Si, 1 W", "site_eV": 1.42, "jump_Å": 1.2, "through": "1 Si, 1 W", "top_eV": 1.57}, {"from": "1 Si, 2 W", "site_eV": 0.89, "jump_Å": 2.7, "through": "1 Si, 2 W", "top_eV": 2.46}, {"from": "1 Si, 2 W", "site_eV": 1.27, "jump_Å": 1.8, "through": "3 W", "top_eV": 2.86}, {"from": "4 W", "site_eV": 2.3, "jump_Å": 1.3, "through": "1 Si, 3 W", "top_eV": 2.57}]}}}, "cell 2": {"search": "On the potential, 220 starts, 100 shakes of the lower sites and 536 rough paths gave sites at 140 places over 1 Å apart, and 43 saddles. No saddles were found to join 14 of the paths that were refined, which count by their highest points. In its further search for the lowest site, 1070 starts had the guest in a host atom's place, and that atom in a hole beside it.", "solution_energy_eV": {"r²SCAN": -3.55, "PBEsol": -3.64, "RPBE": -2.9}, "activation_energy_of_permeation_eV": {"r²SCAN": -1.16, "PBEsol": -0.86, "RPBE": -0.56}, "activation_energy_of_diffusion_eV": {"r²SCAN": 2.39, "PBEsol": 2.78, "RPBE": 2.33}, "r²SCAN": {"lowest_site": {"neighbours_Å": "W 2.04, W 2.05, W 2.07, W 2.18", "charge_e": -1.19, "cell's_moment_μB": {"with_the_guest": 0.0, "glass_alone": 0.0}, "wavenumbers_per_cm": "493, 557, 588", "partial_volume_Å³": 2.2, "estimated_change_at_a_relaxed_volume_eV": -0.02, "host's_largest_move_Å": "W 0.13", "without_the_guest": "the glass relaxes back", "atoms_near": "W -0.59 -0.05 -1.95; W 1.86 0.76 -0.38; W -0.72 1.93 0.16; W 0.91 -1.51 1.30; N 1.77 0.25 1.82; N -1.08 -1.85 1.60; N -0.84 -2.07 -1.53; Si -2.56 0.44 1.61; Si -0.77 1.42 2.84; Si 0.83 -2.20 -2.28"}, "highest_saddle": {"neighbours_Å": "W 1.90, W 2.00, W 2.08", "charge_e": -1.18, "cell's_moment_μB": {"with_the_guest": 0.0, "glass_alone": 0.0}, "wavenumbers_per_cm": "128i, 562, 783", "partial_volume_Å³": 11.3, "estimated_change_at_a_relaxed_volume_eV": -0.15, "host's_largest_move_Å": "Si 0.95", "without_the_guest": "the glass relaxes back", "atoms_near": "W 0.71 -1.58 0.77; W 1.78 0.50 -0.76; W -1.51 1.29 -0.60; N 0.36 2.01 -1.08; N -1.47 1.39 1.54; W 0.32 0.61 2.54; N -2.57 -0.51 -0.42; W -2.20 -0.46 1.58; Si -0.34 -1.58 -2.84"}, "total_energies_over_the_lowest_site's_on_the_searches'_settings_eV": {"an_even_sample_of_the_places": [["1 Si, 3 W", 1.55], ["1 Si, 2 W", 1.56], ["1 Si, 3 W", 2.02], ["3 W", 2.08], ["1 Si, 2 W", 2.02], ["4 W", 2.99], ["3 Si, 1 W", 2.66], ["1 Si, 3 W", 2.79], ["1 Si, 3 W", 3.4], ["4 W", 4.56]], "one_period_of_the_chain": [{"from": "1 Si, 3 W", "site_eV": 1.8, "jump_Å": 2.7, "through": "3 W", "converged_saddle_eV": 2.47}, {"from": "4 W", "site_eV": 1.72, "jump_Å": 2.2, "through": "3 W", "top_eV": 2.44}, {"from": "4 W", "site_eV": 0.1, "jump_Å": 1.8, "through": "1 Si, 2 W", "top_eV": 2.2}, {"from": "2 Si, 1 W", "site_eV": 1.03, "jump_Å": 1.8, "through": "1 Si, 2 W", "top_eV": 2.56}, {"from": "1 Si, 3 W", "site_eV": 2.55, "jump_Å": 0.6, "through": "1 Si, 4 W", "top_eV": 2.53}, {"from": "4 W", "site_eV": 2.36, "jump_Å": 1.2, "through": "5 W", "rough_path's_top_eV": 2.55}, {"from": "4 W", "site_eV": 1.67, "jump_Å": 3.1, "through": "2 W", "converged_saddle_eV": 2.44}, {"from": "1 N, 3 W", "site_eV": 2.15, "jump_Å": 0.2, "through": "1 N, 3 W", "top_eV": 2.35}, {"from": "1 N, 3 W", "site_eV": 1.04, "jump_Å": 2.3, "through": "2 Si, 3 W", "rough_path's_top_eV": 1.65}, {"from": "3 W", "site_eV": 1.23, "jump_Å": 1.6, "through": "1 Si, 3 W", "top_eV": 1.53}, {"from": "2 Si, 1 W", "site_eV": 0.58, "jump_Å": 2.3, "through": "1 Si, 1 W", "converged_saddle_eV": 2.43}, {"from": "2 Si, 1 W", "site_eV": 1.86, "jump_Å": 1.8, "through": "1 Si, 2 W", "top_eV": 2.62}, {"from": "1 Si, 3 W", "site_eV": 2.17, "jump_Å": 0.8, "through": "1 Si, 4 W", "top_eV": 2.26}, {"from": "4 W", "site_eV": 1.86, "jump_Å": 2.2, "through": "1 Si, 2 W", "rough_path's_top_eV": 2.24}, {"from": "1 Si, 2 W", "site_eV": 2.01, "jump_Å": 1.0, "through": "1 Si, 2 W", "top_eV": 2.15}, {"from": "2 Si, 2 W", "site_eV": 1.62, "jump_Å": 1.7, "through": "1 Si, 1 W", "rough_path's_top_eV": 2.79}]}}}, "cell 3": {"search": "On the potential, 220 starts, 100 shakes of the lower sites and 446 rough paths gave sites at 159 places over 1 Å apart, and 18 saddles. No saddles were found to join 1 of the paths that were refined, which count by their highest points. In its further search for the lowest site, 1045 starts had the guest in a host atom's place, and that atom in a hole beside it.", "solution_energy_eV": {"r²SCAN": -2.94, "PBEsol": -3.01, "RPBE": -2.3}, "activation_energy_of_permeation_eV": {"r²SCAN": -0.33, "PBEsol": -0.41, "RPBE": 0.08}, "activation_energy_of_diffusion_eV": {"r²SCAN": 2.61, "PBEsol": 2.61, "RPBE": 2.38}, "r²SCAN": {"lowest_site": {"neighbours_Å": "W 1.94, W 1.96, W 2.01", "charge_e": -1.14, "cell's_moment_μB": {"with_the_guest": 0.0, "glass_alone": 0.0}, "wavenumbers_per_cm": "377, 557, 737", "partial_volume_Å³": 5.6, "estimated_change_at_a_relaxed_volume_eV": -0.06, "host's_largest_move_Å": "N 0.63", "without_the_guest": "the glass relaxes back", "atoms_near": "W 1.06 -1.31 -0.97; W -0.43 1.83 0.56; W -1.71 -0.54 -0.92; N -0.43 -0.26 -2.37; N -1.53 -1.68 1.00; N -0.09 0.85 2.35; N 2.46 0.24 -0.61; Si 2.93 -0.15 1.07; W -0.98 -0.85 2.90; W 2.46 2.28 0.04; Si -2.48 2.11 -0.85"}, "highest_saddle": {"neighbours_Å": "Si 1.69, Si 1.99, W 2.04, W 2.46", "charge_e": -1.51, "cell's_moment_μB": {"with_the_guest": 0.0, "glass_alone": 0.0}, "wavenumbers_per_cm": "212i, 376, 780", "partial_volume_Å³": 7.8, "estimated_change_at_a_relaxed_volume_eV": -0.09, "host's_largest_move_Å": "W 0.51", "without_the_guest": "the glass relaxes back", "atoms_near": "Si 1.64 -0.08 -0.42; Si -0.83 0.23 -1.80; W -1.32 -0.60 1.44; N 1.03 0.19 -2.08; W 0.59 1.96 1.35; N -1.37 1.36 1.54; N 1.97 -1.65 0.36; W -1.28 -2.29 -1.20; W 1.15 -1.46 2.34; W -2.11 2.16 -0.22; N -2.79 -1.48 0.11; W 1.19 2.39 -1.75; Si -0.24 -3.24 0.88"}, "total_energies_over_the_lowest_site's_on_the_searches'_settings_eV": {"an_even_sample_of_the_places": [["2 Si, 2 W", 1.14], ["1 N, 4 W", 1.71], ["4 W", 1.69], ["2 Si, 2 W", 1.58], ["4 W", 1.79], ["1 N, 4 W", 2.31], ["2 Si, 2 W", 2.25], ["1 N, 4 W", 2.84], ["1 Si, 2 W", 3.08], ["4 W", 3.62]], "one_period_of_the_chain": [{"from": "2 Si, 2 W", "site_eV": 1.66, "jump_Å": 1.8, "through": "1 Si, 2 W", "converged_saddle_eV": 2.33}, {"from": "1 Si, 3 W", "site_eV": 0.47, "jump_Å": 0.1, "through": "1 Si, 3 W", "top_eV": 1.82}, {"from": "1 Si, 3 W", "site_eV": 1.57, "jump_Å": 1.5, "through": "1 Si, 3 W", "top_eV": 2.36}, {"from": "1 Si, 3 W", "site_eV": 1.7, "jump_Å": 1.9, "through": "1 Si, 2 W", "converged_saddle_eV": 2.15}, {"from": "1 Si, 2 W", "site_eV": 1.2, "jump_Å": 0.6, "saddle": "none on the potential"}, {"from": "1 Si, 2 W", "site_eV": 1.51, "jump_Å": 0.2, "through": "1 Si, 2 W", "top_eV": 1.54}, {"from": "1 Si, 2 W", "site_eV": 1.55, "jump_Å": 1.8, "through": "1 Si, 1 W", "top_eV": 2.15}, {"from": "1 Si, 3 W", "site_eV": 1.2, "jump_Å": 1.7, "through": "1 Si, 4 W", "top_eV": 2.15}, {"from": "1 Si, 2 W", "site_eV": 1.11, "jump_Å": 0.7, "saddle": "none on the potential"}, {"from": "2 W", "site_eV": 1.79, "jump_Å": 1.2, "through": "3 W", "top_eV": 2.02}, {"from": "1 Si, 3 W", "site_eV": 2.02, "jump_Å": 2.3, "through": "2 W", "rough_path's_top_eV": 2.19}, {"from": "3 W", "site_eV": 0.4, "jump_Å": 0.2, "through": "3 W", "top_eV": 0.44}, {"from": "3 W", "site_eV": 0.35, "jump_Å": 1.1, "through": "2 W", "top_eV": 2.5}, {"from": "2 W", "site_eV": 2.66, "jump_Å": 1.4, "through": "1 Si, 2 W", "top_eV": 2.74}, {"from": "1 Si, 2 W", "site_eV": 0.22, "jump_Å": 2.0, "through": "1 Si, 2 W", "top_eV": 2.32}, {"from": "1 Si, 2 W", "site_eV": 1.95, "jump_Å": 0.4, "through": "2 Si, 2 W", "top_eV": 1.84}]}}}}, "run_times": ["r²SCAN relaxation of the glass alone, in VASP, 3 runs (110 atoms): 435 to 452 s each on 16 vCPUs (Intel Xeon).", "a map of the guest's sites and hops on the learned potential PET-MAD-S 1.6, 3 runs (111 atoms): 4,350 to 4,743 s each on 32 vCPUs (AMD EPYC, Intel Xeon).", "r²SCAN single points, relaxations and vibrations at the guest's sites, in VASP, 4 runs (111 atoms): 1,897 to 2,216 s each on 32 vCPUs (AMD EPYC, Intel Xeon).", "final r²SCAN single point without spin, in VASP, 9 runs (110 to 111 atoms): 722 to 1,375 s each on 32 vCPUs (AMD EPYC, Intel Xeon).", "final r²SCAN single point with spin, in VASP, 3 runs (110 atoms): 1,573 to 2,215 s each on 32 vCPUs (AMD EPYC, Intel Xeon).", "r²SCAN single points with and without spin, in VASP, 6 runs (111 atoms): 415 to 784 s each on 16 vCPUs (AMD EPYC, Intel Xeon).", "final PBEsol single point without spin, in VASP, 9 runs (110 to 111 atoms): 303 to 566 s each on 32 vCPUs (AMD EPYC, Intel Xeon).", "final RPBE single point without spin, in VASP, 9 runs (110 to 111 atoms): 466 to 1,277 s each on 32 vCPUs (AMD EPYC, Intel Xeon).", "r²SCAN relaxation of the glass with its guest taken out, in VASP, 6 runs (110 atoms): 602 to 1,704 s each on 16 vCPUs (AMD EPYC, Intel Xeon).", "r²SCAN single points, saddles and vibrations along the guest's chains of hops, in VASP, 3 runs (111 atoms): 14,376 to 22,781 s each on 32 vCPUs (AMD EPYC, Intel Xeon).", "the guest in the host's atoms' places, on the learned potential PET-MAD-S 1.6, 3 runs (111 atoms): 2,139 to 2,516 s each on 32 vCPUs (AMD EPYC, Intel Xeon).", "r²SCAN single points of the guest's gas or crystal, in VASP (2 atoms): 526 s on 16 vCPUs (AMD EPYC).", "PBEsol single points of the guest's gas or crystal, in VASP (2 atoms): 488 s on 16 vCPUs (AMD EPYC).", "RPBE single points of the guest's gas or crystal, in VASP (2 atoms): 416 s on 16 vCPUs (AMD EPYC)."]}